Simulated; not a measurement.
{"formula": "Y2NiIr4Si3", "space_group": "P-4m2", "property": "electric field gradients and quadrupole couplings", "method": {"name": "r²SCAN", "program": "our DFT code", "known_error": "These runs use our DFT code's usual PAW data, as the ground state did."}, "notes": ["The gradients are for atoms at rest. Vzz is the tensor's principal value of largest size. A coupling is the size of eQVzz/h, for the isotope's tabulated quadrupole moment Q (Stone, IAEA, INDC(NDS)-0833, 2021). A site's number counts its element's sites in the structure's order.", "Spin–orbit coupling is left out, which can move the gradients at and beside Ir. In our tests it moved some heavy elements' by next to nothing, and Bi's in Bi₂Se₃ by over half.", "The gradients are those of the magnetic state, whose order, uneven filling of the orbitals or slight distortion can give a site a gradient or an asymmetry that the structure's symmetry forbids. Where it makes a site's atoms differ, the largest is given. An NQR line leaves out the hyperfine field of that order, which would split it."], "caution": "Some of these results are doubtful; see the notes after them.", "values": {"sites": {"Y": {"Vzz_1e21_V_per_m2": 2.81, "asymmetry": 0.44}, "Ni": {"Vzz_1e21_V_per_m2": -0.3, "asymmetry": 0.0, "isotope": "61Ni", "quadrupole_coupling_size_MHz": 1.16, "highest_NQR_line_MHz": 0.58}, "Ir1": {"Vzz_1e21_V_per_m2": 14.6, "asymmetry": 0.0, "Vzz_axis": "along c", "isotope": "191Ir", "quadrupole_coupling_size_MHz": 288, "highest_NQR_line_MHz": 144}, "Ir2": {"Vzz_1e21_V_per_m2": 17.7, "asymmetry": 0.0, "Vzz_axis": "along c", "isotope": "191Ir", "quadrupole_coupling_size_MHz": 349, "highest_NQR_line_MHz": 174}, "Ir3": {"Vzz_1e21_V_per_m2": -12.2, "asymmetry": 0.97, "Vzz_axis": "along c (towards a neighbouring Si)", "isotope": "191Ir", "quadrupole_coupling_size_MHz": 240, "highest_NQR_line_MHz": 137}, "Si1": {"Vzz_1e21_V_per_m2": -0.99, "asymmetry": 0.0}, "Si2": {"Vzz_1e21_V_per_m2": -2.48, "asymmetry": 0.08}}}, "structure": {"cell": {"a": 4.078, "c": 9.885}, "sites": [["Y", "2g", 0, 0.5, 0.2461], ["Ni", "1a", 0, 0, 0], ["Ir", "1c", 0.5, 0.5, 0.5], ["Ir", "1d", 0, 0, 0.5], ["Ir", "2g", 0, 0.5, 0.8674], ["Si", "1b", 0.5, 0.5, 0], ["Si", "2g", 0, 0.5, 0.63]], "relaxed_in": "r²SCAN", "starting_structure": "a calculated one from the Alexandria database"}, "ground_state": {"method": "r²SCAN", "program": "our DFT code", "energy_above_hull_meV_per_atom": 32, "magnetic_order": "antiferromagnetic", "kind_of_order_is_decided_in_this_method": false}, "notes_on_the_results": {"notes": ["By Löwdin's projections in our DFT code, Ir1's d orbitals hold 8.11 electrons, and dxy + dx²−y² − (dxz + dyz)/2 − dz² is −0.18, with z along the axis of Vzz; Ir2's d orbitals hold 8.12 electrons, and dxy + dx²−y² − (dxz + dyz)/2 − dz² is −0.20, with z along the axis of Vzz; Ir3's d orbitals hold 8.17 electrons, and dxy + dx²−y² − (dxz + dyz)/2 − dz² is +0.04, with z along the axis of Vzz. These counts move charge from anions to cations, so they compare only between sites with like neighbours, and to about 0.03 electron. A positive imbalance makes Vzz more positive, but uneven p orbitals, which aren't counted, often outweigh it.", "The gradient at Ir1, Ir2 and Ir3 is less sure than the known error says.", "The gradient at Ni is less sure than the known error says. In our repeats of gradients over 0.3 × 10²¹ V/m² that passed our other checks, our DFT code's and VASP's sizes differed by over a quarter at 17 of 48 sites of Ni, against 4% of the sites of most other elements.", "At Y, Ni, Si1 and Si2, a coarser mesh of k-points may change the gradient by up to a quarter, or by 0.04 × 10²¹ V/m² where it is small.", "Where the asymmetry is near 1, Vzz's sign and axis say little.", "The remaining notes are on the crystal's structure and ground state.", "The magnetic order is undecided, since the lowest states are too close to rank with confidence. DFT often gives a metal weak moments that the real one lacks, so this one's may not be real."]}, "run_times": {"this_property": ["Our DFT code, r²SCAN single point with electric field gradients (20 atoms, 576 k-points, spin-polarised): 3.4 min on 16 vCPUs (Intel Xeon).", "Our DFT code, r²SCAN single point with electric field gradients on a coarser k-mesh as a check (20 atoms, 288 k-points, spin-polarised): 5.3 min on 4 vCPUs (Intel Xeon).", "Our DFT code, r²SCAN single point (20 atoms, 288 k-points, spin-polarised): 67 s on 16 vCPUs (AMD EPYC).", "Together these used 93 vCPU-minutes."]}}